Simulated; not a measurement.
{"material": "amorphous Si₆₅Al₂₁Zr₁₄ oxynitride with 51% N", "nominal_atomic_percent": {"Al": 8.37, "N": 30.68, "O": 29.48, "Si": 25.9, "Zr": 5.58}, "how_its_cells_were_made": "The learned potential PET-MAD-S 1.6 cooled 6 melts of about 98 atoms (starting temperature 3700 to 4300 K) at 82 to 95 K/ps, with its pressure corrected to DFT's, to 45% of their starting temperature, and then to 300 K in a few ps. VASP, in r²SCAN+rVV10 without spin, then relaxed each glass's atoms and volume at 0 K. Springs kept the hot anions from pairing. So fast a quench leaves more disorder than a real glass has, and the composition may really crystallise or unmix.", "cell": "Number 1 of 6. One cell's values scatter about the glass's.", "atoms_in_the_cell": {"Al": 8, "N": 30, "O": 29, "Si": 25, "Zr": 6}, "structure": {"method": "A learned potential's quench, last relaxed in r²SCAN+rVV10 by our DFT code.", "cubic_cell_side_angstrom": 10.498, "positions_angstrom": {"Al": [[3.88, 9.53, 3.65], [8.96, 1.18, 3.36], [1.3, 3.52, 8.65], [2.45, 7.08, 8.56], [6.46, 7.72, 1.36], [1.35, 8.35, 0.75], [10.33, 5.84, 4.04], [5.17, 6.2, 9.78]], "N": [[8.65, 10.2, 0.2], [8.61, 7.1, 7.81], [10.24, 7.65, 0.45], [6.01, 4.86, 0.18], [3.99, 5.23, 2.24], [5.59, 1.67, 8.46], [0.56, 4.49, 10.03], [7.08, 8.26, 4.52], [3.11, 2.95, 9.12], [3.7, 0.24, 9.86], [7.58, 2.45, 0.02], [9.3, 10.04, 4.18], [8.13, 4.8, 8.94], [3.51, 5.82, 9.31], [6.6, 3.65, 2.47], [0.18, 2.81, 7.37], [6.06, 6.78, 8.11], [3.16, 7.01, 6.81], [4.6, 7.83, 3.28], [6.63, 6.17, 2.66], [7.31, 1.04, 2.45], [7.98, 8.69, 2.07], [5.14, 10.49, 4.62], [3.46, 10.19, 2.03], [1.07, 10.24, 0.52], [7.56, 7.55, 10.3], [8.73, 4.79, 1.12], [0.38, 6.03, 5.86], [10.13, 1.57, 1.87], [5.09, 1.76, 0.75]], "O": [[0.46, 0.52, 6.11], [2.26, 4.59, 7.42], [2.3, 7.41, 1.83], [2.07, 2.78, 1.64], [10.21, 1.56, 9.54], [2.3, 8.49, 9.66], [10.01, 8.69, 6.33], [9.25, 0.36, 7.58], [2.71, 5.01, 4.91], [7.58, 10.29, 6.09], [6.99, 9.55, 8.58], [7.69, 5.02, 6.28], [2.21, 10.15, 4.22], [5.53, 2.5, 5.74], [1.34, 2.04, 4.13], [0.84, 4.84, 2.91], [5.33, 8.7, 6.48], [9.63, 7.34, 3.61], [1.47, 0.24, 8.31], [8.95, 2.18, 4.78], [5.94, 9.68, 0.94], [4.84, 7.29, 0.72], [8.89, 4.75, 3.91], [5.42, 6.29, 5.39], [0.67, 6.95, 8.26], [5.11, 4.2, 7.65], [3.95, 2.3, 3.68], [3.13, 1.35, 5.97], [7.57, 2.59, 7.33]], "Si": [[2.11, 5.74, 6.19], [4.88, 7.16, 6.68], [7.52, 5.72, 7.68], [4.5, 1.51, 5.0], [6.31, 9.53, 5.44], [7.42, 10.22, 1.49], [1.77, 0.9, 5.21], [6.61, 2.24, 1.45], [8.83, 8.46, 0.54], [7.56, 4.15, 10.37], [10.15, 7.23, 6.96], [5.58, 4.87, 1.83], [7.3, 8.0, 8.65], [2.17, 10.16, 9.63], [8.6, 8.56, 3.71], [7.89, 4.84, 2.64], [9.31, 10.15, 5.94], [3.65, 4.4, 8.43], [4.52, 0.14, 0.88], [5.94, 7.06, 4.04], [5.91, 2.79, 7.27], [0.18, 1.17, 7.85], [4.32, 1.84, 9.59], [10.09, 0.67, 0.42], [3.8, 6.93, 2.05]], "Zr": [[1.81, 0.93, 2.37], [0.15, 3.68, 1.33], [2.77, 3.89, 3.29], [9.07, 3.47, 6.16], [7.57, 1.01, 8.84], [9.71, 5.99, 9.76]]}}, "density": {"method": "The volume that VASP's r²SCAN+rVV10 gave after the learned potential's quench.", "known_error": "It was 4% from the measured density (root mean square) in 45 oxide glasses and dense films.", "g_per_cm3": 3.37}, "thermal_conductivity": {"method": "Calculated by the harmonic theory of Allen and Feldman, in r²SCAN+rVV10 without spin, by our plane-wave PAW DFT code. That relaxed the cell's atoms again at its volume, to 0.003 eV/Å, and found its force constants by perturbation theory, at 500 eV and Γ. They were interpolated to 4×4×4 wavevectors, with the long-ranged forces of the Born charges. A mode's diffusivity sums its couplings to the others by the heat flux, and we gave that sum's delta function a Gaussian's standard deviation of 1.6 meV, which is four spacings of the lower half of the modes. The modes have Bose–Einstein statistics, and the structure is frozen at every temperature. Anharmonicity, the long free paths of sound waves, any electrons' heat and a film's interfaces are left out.", "known_error": "It usually reads low, and it failed its check on films. For about 55 bulk oxide glasses at room temperature, it gave a median 0.8 of the measured value, and 0.65 to 1.1 for eight in ten. About a quarter of those were measured as diffusivities, which we multiplied by our own heat capacities. For 19 oxide and nitride films the median was 0.8 too, but that range was 0.5 to 1.6, and it predicted the changes between one laboratory's films no better than assuming none. In–Zn and In–Ga–Zn oxides read 0.45 to 0.75, and no oxide of Hf or Zr could be checked. Other temperatures are nearly unchecked, and the cold values can be much lower still, as Si₃N₄'s was at 100 K.", "cautions": ["Some of these results are doubtful; see the notes after them."], "at_300_k_w_per_m_k": 1.0, "along_x_y_and_z_at_300_k_w_per_m_k": [1.03, 1.02, 0.964], "by_temperature_w_per_m_k": {"100 K": 0.416, "150 K": 0.628, "200 K": 0.789, "250 K": 0.911, "300 K": 1.0, "400 K": 1.13, "500 K": 1.21, "600 K": 1.25}, "notes_on_the_results": {"cautions": ["In this cell, halving or doubling the Gaussian changes the value at 100 K by 11%."]}}, "dielectric_response": {"method": "Perturbation theory in r²SCAN+rVV10 by our DFT code, on a shifted 2×2×2 mesh, with the ions' part from the harmonic modes at Γ. One soft mode can dominate that part in a cell.", "known_error": "These weren't themselves checked against measurements. In 356 oxide cells both constants were a median 2% above those of a method in VASP, whose static constant erred by about 25% against measured oxides. That one was 1.6 to 1.8 times too high for five of nine films with much La or Zr, and only 0.4 to 0.6 of the four highest measured constants, those of Nb₂O₅, SrTa₂O₆, LaLuO₃ and a bismuth borate.", "electronic_dielectric_constant": 3.69, "static_dielectric_constant": 9.03, "mean_born_charges_e": {"Al": 2.87, "N": -2.38, "O": -2.06, "Si": 3.24, "Zr": 4.52}}, "run_times": ["r²SCAN+rVV10 relaxation, perturbation theory with a field and Allen–Feldman sums in our DFT code (98 atoms): 361 s on 16 vCPUs (AMD EPYC)."]}